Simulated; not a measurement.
{"formula": "Mg2TiSn", "space_group": "P4/mmm", "property": "magnetic ground state among collinear orders", "method": {"name": "r²SCAN", "program": "dft", "known_error": "On metals with no moment on V to Ni or in an f shell in our tests, it told rightly whether a magnet has a net moment or is an antiferromagnet in 4 of 7, gave moments to 7 of 18 that have no magnetic order, and made weak magnets' moments several times too large. Its competing phases and elements may have used any of our builds. Put on one zero, their energies agreed within 0.13 meV per atom in nine of ten, but about one magnetic run in fifty ended in another state."}, "notes": ["The moments are spins alone, and a site's is that within a sphere whose radius is about 0.4 of its atom's shortest bond.", "The values with spin–orbit coupling rest on a further run, with no atom moved and the spins started along c. All the others leave it out.", "r²SCAN can give a metal moments that are too large, or that the real one lacks, and can choose the wrong order."], "caution": "Some of these results are doubtful; see the notes after them.", "values": {"magnetic_order": "antiferromagnetic", "kind_of_order_is_decided_in_this_method": true, "net_moment_μB_per_formula_unit": 0.0, "site_moments_μB": {"Ti": [1.38, -1.38]}, "with_spin_orbit": {"sizes_of_spin_moments_μB": {"Ti": 1.38}}, "without_it_on_the_same_k_points": {"sizes_of_spin_moments_μB": {"Ti": 1.38}}, "list_of_orders": [{"order": "the ground state's order (spins opposed in half of the Ti–Ti pairs at 4.25 Å and all at 4.43 Å)", "energy_meV_per_magnetic_atom": -123}, {"order": "spins opposed in all of the Ti–Ti pairs at 4.25 Å and none at 4.43 Å (1.0 μB on Ti)", "energy_meV_per_magnetic_atom": -33}, {"order": "spins opposed in half of the Ti–Ti pairs at 4.25 Å and none at 4.43 Å", "energy_meV_per_magnetic_atom": -17.3}, {"order": "parallel spins (0.9 μB on Ti)", "energy_meV_per_magnetic_atom": 0}]}, "structure": {"cell": {"a": 4.256, "c": 4.436}, "sites": [["Mg", "2e", 0, 0.5, 0.5], ["Ti", "1a", 0, 0, 0], ["Sn", "1c", 0.5, 0.5, 0]], "relaxed_in": "r²SCAN", "starting_structure": "a calculated one from the Alexandria database"}, "ground_state": {"method": "r²SCAN", "program": "dft", "energy_above_hull_meV_per_atom": 41}, "notes_on_the_results": {"notes": ["By their coarse meshes of k-points, the list's energies can be several meV off.", "Spins are opposed in half of the Ti–Ti pairs at 4.26 Å and in all at 4.44 Å. The spins form alternating (101) layers, 3.1 Å apart.", "This is the lowest state found from seven collinear starts. The list's distances and energies, per Ti, are from rougher runs with fewer k-points, on the structure relaxed from parallel spins. With the two compared states relaxed and with the full k-points, this state lies 124 meV per Ti below parallel spins. The list leaves out further states, from +14.8 up.", "In its magnetic order, a distortion strains the crystal by up to 0.6%, which is averaged out in the structure that is given."]}}